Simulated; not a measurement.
{"formula": "AgCuSe", "space_group": "Pnma", "property": "orbital make-up of the electronic states", "method": {"name": "r²SCAN, with Löwdin's projections of the states", "program": "our DFT code", "known_error": "In our tests on 61 crystals, our DFT code and VASP agreed within 0.05 eV on a centre and 1 point on a share nine times in ten, but another choice of orbitals often changes a share by 10 to 60% of itself, and typically moves a centre by 0.1 eV, or by 0.3 for an early metal's d and 0.7 for a metal's p."}, "notes": ["Our DFT code projects the states on free atoms' orbitals, made orthogonal by Löwdin's method, and our own script averages over energy, so counts and shares are approximate.", "A shell's centre is the mean energy of the middle 80% of its filled states, over all its element's atoms, and its marks are the means around their 10% and 90% points. Its count includes its share of the bonds, so a formally empty shell has one too.", "Energies are from the valence-band top, and states are counted down to −12 eV, or −17 for Se 4p. A shell may have gaps between its marks, so its centre is a mean and needn't be a level. Weight in a distant band can pull a mark far out, and the centre too.", "The shares of the highest filled and the lowest empty state are means over any states that are degenerate with them. Those within 0.3 eV can differ, since a flatter band nearby can outweigh that state.", "The rest of the states lies in shells that aren't named, such as most elements' outer s, or in no orbital, as between the atoms. Most metals' empty p shells aren't projected on, so their neighbours' counts and shares take in part of that weight.", "These states are calculated without spin–orbit coupling, which would split Se 4p.", "The remaining notes are on the crystal's structure and ground state.", "r²SCAN puts Cu's and Ag's filled d levels too high, so such a compound's gap is typically 0.6 to 1.1 eV too narrow, and can close."], "values": {"filled_shells": {"Ag 4d": {"electrons_per_atom": 9.9, "centre_eV": -4.62, "lower_mark_eV": -5.8, "upper_mark_eV": -3.2}, "Cu 3d": {"electrons_per_atom": 9.8, "centre_eV": -2.5, "lower_mark_eV": -4.0, "upper_mark_eV": -1.4}, "Se 4p": {"electrons_per_atom": 4.9, "centre_eV": -4.05, "lower_mark_eV": -6.3, "upper_mark_eV": -1.1}}, "shares_within_0.3_eV_of_the_valence_band_top_percent": {"Se 4p": 50, "Cu 3d": 42, "Ag 4d": 3, "the rest": 5}, "shares_within_0.3_eV_of_the_conduction_band_bottom_percent": {"Se 4p": 39, "Cu 3d": 19, "Ag 4d": 5, "the rest": 37}, "shares_of_the_highest_filled_state_percent": {"Se 4p": 52, "Cu 3d": 42, "Ag 4d": 3, "the rest": 3}, "shares_of_the_lowest_empty_state_percent": {"Se 4p": 43, "Cu 3d": 27, "Ag 4d": 6, "the rest": 24}}, "structure": {"cell": {"a": 7.992, "b": 4.133, "c": 6.978}, "sites": [["Ag", "4c", 0.0276, 0.25, 0.1499], ["Cu", "4c", 0.2319, 0.25, 0.8129], ["Se", "4c", 0.2146, 0.25, 0.4663]], "relaxed_in": "r²SCAN", "starting_structure": "a calculated one from the Open Quantum Materials Database"}, "ground_state": {"method": "r²SCAN", "program": "our DFT code", "energy_above_hull_meV_per_atom": 27, "magnetic_order": "none"}, "notes_on_the_results": {"notes": ["The remaining notes are on the crystal's structure and ground state.", "Another structure of this formula, one from Alexandria in space group C2/m, lies 19 meV per atom below the crystal."]}, "run_times": {"this_property": ["Our DFT code, r²SCAN single point with density of states (12 atoms, 140 k-points, 784-point k-mesh for the density of states): 30 s on 16 vCPUs (Intel Xeon)."]}}